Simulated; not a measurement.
{"formula": "YbAs", "space_group": "Fm-3m", "property": "the elastic constants, and the bulk, shear and Young's moduli", "method": {"name": "small strains, starting from the crystal as relaxed in r²SCAN", "program": "VASP 6.6.1", "run_in": "r²SCAN", "as_run": ["VASP strained the relaxed crystal, in r²SCAN."], "in_general": "The cell is strained slightly along each independent direction, its atoms are relaxed, and the elastic constants are read from the stresses, in the ground state's own method and magnetic order. The moduli are Hill's means for a dense polycrystal at 0 K. They say how a perfect crystal gives at first, and nothing of when it yields or breaks. Our DFT code, VASP or ABINIT gives the forces and stresses, and our own scripts fit the constants to them. Outside our DFT code they also relax the atoms, and they correct VASP's stress for its cutoff."}, "notes": ["VASP strained the relaxed crystal, in r²SCAN."], "caution": "Some of these results are doubtful; see the notes after them.", "structure": {"cell": {"a": 5.776}, "sites": [["Yb", "4a", 0, 0, 0], ["As", "4b", 0.5, 0.5, 0.5]], "relaxed_in": "r²SCAN", "starting_structure": "a measured one from the Crystallography Open Database"}, "values": {"bulk_modulus_in_GPa": null, "shear_modulus_in_GPa": null, "Young's_modulus_in_GPa": null}, "notes_on_the_results": {"notes": ["Stiffness: no reliable result. The energy jumps in a strained cell, as it does where the electrons end in another state, so the stresses give no reliable elastic constants.", "A linear fit to the stresses all the same gives, in GPa, C₁₁ = 155, C₁₂ = 22.0, C₄₄ = 8.3 (atoms relaxed under strains of about 2%, averaged over magnetic domains). Hill's mean of those gives a bulk modulus of 66.4 GPa and a shear modulus of 22.2 GPa. These numbers may be far off, and don't count as results."]}, "run_times": {"this_calculation": ["The learned potential PET-OMat, finite-difference Hessian to precondition DFT's relaxation, 5 runs (4 atoms): 1 s each on 4 vCPUs (Intel Xeon), summing to 5 s.", "VASP, r²SCAN relaxation in a fixed cell for the elastic constants, 5 runs (4 atoms, 18×18×18 k-mesh, spin-polarised, 1 step): 27 min to 3.7 h each on 32 vCPUs, summing to 12 h.", "Together these used 396 vCPU-hours."]}}